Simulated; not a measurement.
{"formula": "Tl3AsSe3", "space_group": "R3m", "property": "spin–orbit splittings at the band edges", "method": {"name": "r²SCAN with spin–orbit coupling", "program": "dft", "known_error": "In our tests on 11 semiconductors with no atom heavier than tellurium, r²SCAN's split-off energies were typically 5% under the measured ones (in Carrier and Wei, arXiv:cond-mat/0403409), while its gaps are usually too narrow, and its spin splittings have had only one test against measurement (Sakano et al., arXiv:1205.3005)."}, "notes": ["The bands, and so the gap, were made self-consistent with spin–orbit coupling, with no atom moved.", "Coordinates of k are in the reciprocal axes of the conventional cell.", "The remaining notes are on the crystal's structure and ground state.", "Without spin–orbit coupling, a narrow gap in r²SCAN+rVV10 of a compound of Sb, Te, Hg or Tl can be too wide as well as too narrow."], "values": {"r²SCAN_gap_without_the_coupling_eV": 0.79, "r²SCAN_gap_with_the_coupling_eV": 0.69, "valence_top_at": "near k = (0.03, 0.92, 0.5)", "conduction_bottom_at": "near k = (0.01, 0.98, 0.5)", "valence_spin_splitting_meV": 38, "valence_spin_splitting_coefficient_α_eV_Å": 0.47, "conduction_spin_splitting_meV": 7, "conduction_spin_splitting_coefficient_α_eV_Å": 0.27}, "measured": ["Measured: band gap 1.3 eV."], "structure": {"cell": {"a": 9.901, "c": 7.114}, "sites": [["Tl", "9b", 0.1287, 0.8713, 0], ["As", "3a", 0, 0, 0.5905], ["Se", "9b", 0.1257, 0.8743, 0.4427]], "relaxed_in": "r²SCAN+rVV10", "starting_structure": "a calculated one from the Materials Project"}, "ground_state": {"method": "r²SCAN+rVV10", "program": "dft", "energy_above_hull_meV_per_atom": 0, "magnetic_order": "none"}, "notes_on_the_results": {"notes": ["Without the coupling, the valence edge at the zone-boundary point k = (0, 1, 0.5) has three levels within 269 meV. With it, the second pair of levels there lies 44 meV lower than the first, and the third 370 meV lower. The closest fit to one threefold level has a split-off energy of 203 meV. That doesn't count as a value, since the fit misses one of the levels by 34 meV.", "Without the coupling, the conduction edge isn't a threefold level that lies clear of the other bands, so it gets no split-off energy.", "Spins at the valence edge: the band's two branches lie 38 meV apart. The edge lies 0.049 Å⁻¹ from the zone-boundary point k = (0, 1, 0.5), where time reversal makes them meet, and 7.9 meV higher than the band there. Near that point they part by 2αk, with a linear coefficient α of 0.47 eV Å across [0 0 1] and next to nothing along it. The spins circle round the point at right angles to k, in Rashba's pattern. Their component along any one axis makes up at most 50% of their squared length, with each direction of k weighted by its splitting squared. Rashba's pattern makes up 100% of the spins' squared length, with the same weights.", "Spins at the conduction edge: the band's two branches lie 7.1 meV apart. The edge lies 0.013 Å⁻¹ from the zone-boundary point k = (0, 1, 0.5), where time reversal makes them meet, and 1.5 meV lower than the band there. Near that point they part by 2αk, with a linear coefficient α of 0.27 eV Å across [0 0 1] and next to nothing along it. The spins circle round the point at right angles to k, in Rashba's pattern. Their component along any one axis makes up at most 50% of their squared length, with each direction of k weighted by its splitting squared. Rashba's pattern makes up 100% of the spins' squared length, with the same weights."]}, "run_times": {"this_property": ["r²SCAN single point, 2 runs (7 atoms): 7 s (54 k-points) and 14 s (6×6×6 k-mesh) on 4 vCPUs (AMD EPYC).", "r²SCAN single point with band energies, 2 runs (7 atoms, 5×5×5 k-mesh): 12 s (bands at 17 k-points) and 23 s (bands at 103 k-points) on 4 vCPUs (AMD EPYC).", "r²SCAN+SOC single point with band energies (7 atoms, 100 k-points, with a search for the band edges over many further k-points): 28 s on 16 vCPUs (AMD EPYC).", "Together these used 11 vCPU-minutes."]}}